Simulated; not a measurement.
{"material": "amorphous Ge₁₁Sb₁₀Te₇₉", "family": "selector and phase-change alloys", "design": {"base": "Te", "second": "Ge", "second_percent": 11, "third": "Sb", "third_percent": 10, "fourth": null, "fourth_percent": 0}, "nominal_atomic_percent": {"Ge": 11.0, "Sb": 10.0, "Te": 79.0}, "method": "One cell of this glass, which learned potentials quenched from the melt and DFT then relaxed. One cell's values scatter about the glass's. The melts were cooled under a load, which was chosen to bring six trial glasses near their measured densities. So fast a quench leaves more disorder than a real glass has, and the composition may really crystallise or unmix. VASP then calculated the cells in r²SCAN+rVV10 at one k-point, without spin. A cell counts as relaxed if no force is over 0.15 eV/Å. A learned potential proposes how the ions follow a strain or a field, and directions in which it slides are pinned. That can leave one cell's modulus a fifth too high. The moduli are Voigt's averages, an upper bound. Neighbours are counted within 0.4 Å of the sum of their covalent radii but not across four-membered rings, and their means are over the atoms. The mean bond length averages each kind of bond's median. The formation energy is from the elements' crystals and molecules, whose runs had their own cutoff and k-meshes, with no correction. The electrons' responses are plain r²SCAN's. The spectrum is of independent electrons on a finer mesh, with the empty bands raised by HSE06's shift. Tauc's line is fitted where α is 100,000 to 400,000 per cm. The index is at 1550 nm, from that spectrum alone. The index leaves out the defects' absorption, below the Tauc gap or under 0.25 eV in r²SCAN. A nearly gapless cell's index can be a fifth from the others'.", "check_against_measurements": {"summary": "Against measurements on chalcogenide films and glasses, this method's mean error, and its root-mean-square error in a change, were: density 3% low and 4% (32 cases, and 1 with no value); Young's modulus 14% low and 20% (32 cases); index 7% high and 11% (18 cases); dielectric constant κ 4% high and 24% (8 cases, and 2 with no value); Tauc gap 22% low and 29% (27 cases). Over amorphous materials of all sorts, they were 1% high and 2% for 50 bond lengths, and 1% high and 13% for 53 coordination numbers. Between like materials the Tauc gap did no better than predicting no change. There were too few cases to judge dielectric constant κ. No formation energy or thermal conductivity was compared.", "properties": {"density": {"bar": "met", "least_change_taken_as_resolved": "10%"}, "Young's modulus": {"bar": "missed, with an error in a change of 20%, against a bar of 13% and 44% for predicting no change", "least_change_taken_as_resolved": "22%"}, "refractive index": {"bar": "missed, with an error in a change of 11%, against a bar of 3.5% and 22% for predicting no change", "least_change_taken_as_resolved": "13%"}, "mean bond length": {"bar": "missed, with an error in a change of 2.7% among films, against a bar of 2% and 22% for predicting no change", "least_change_taken_as_resolved": "4%"}, "mean coordination number": {"bar": "missed, with an error in a change of 13% (15% among films), against a bar of 10% and 69% for predicting no change", "least_change_taken_as_resolved": "17%"}}, "failed": {"Tauc gap, between like materials": "an error in a change of 29%, against a bar of 9% and 24% for predicting no change"}}, "atoms_in_the_cell": {"Ge": 11, "Sb": 10, "Te": 79}, "density_g_per_cm3": 5.747, "youngs_modulus_gpa": 20.277, "mean_coordination": 2.44, "mean_bond_length_angstrom": 2.785, "formation_energy_ev_per_atom": 0.074, "refractive_index": 4.908, "bulk_modulus_gpa": 19.028, "shear_modulus_gpa": 7.667, "hse06_gap_between_levels_at_gamma_ev": 0.364, "failures": ["It gave no response to a field. Its gap in r²SCAN is under 0.25 eV, which is too narrow for a finite field."], "structure_from_the_learned_potential": {"cubic_cell_side_angstrom": 15.117, "positions_angstrom": {"Ge": [[1.956, 11.048, 8.712], [13.479, 3.863, 7.48], [11.211, 13.872, 1.222], [3.017, 9.431, 0.022], [9.717, 2.437, 0.173], [12.835, 10.458, 0.906], [11.655, 7.372, 2.973], [1.663, 9.12, 11.901], [8.506, 14.197, 10.704], [3.006, 7.244, 8.619], [8.006, 10.664, 9.887]], "Sb": [[0.137, 0.049, 8.083], [6.21, 7.11, 1.253], [13.978, 4.67, 0.36], [6.172, 10.869, 5.906], [0.805, 2.081, 3.954], [8.753, 2.919, 7.271], [3.949, 14.442, 5.005], [14.194, 6.981, 9.701], [13.353, 9.08, 5.998], [5.115, 7.244, 12.374]], "Te": [[4.165, 9.599, 8.746], [10.072, 4.746, 10.691], [1.664, 11.465, 1.749], [11.107, 13.02, 5.372], [8.552, 14.27, 5.329], [10.011, 13.662, 12.778], [0.65, 6.98, 2.435], [2.523, 5.517, 3.785], [10.241, 10.706, 11.24], [10.143, 14.258, 8.691], [2.491, 1.323, 6.376], [8.721, 0.104, 1.421], [11.364, 1.71, 13.427], [8.684, 10.857, 7.338], [11.179, 9.593, 4.258], [11.025, 3.617, 2.252], [10.439, 11.426, 1.092], [7.584, 3.565, 14.218], [7.84, 4.93, 9.09], [13.209, 1.426, 6.611], [7.559, 10.114, 14.02], [4.986, 0.666, 11.741], [13.288, 14.078, 14.695], [5.138, 13.426, 1.358], [7.659, 13.492, 14.329], [0.475, 8.489, 14.086], [10.128, 7.866, 11.017], [1.639, 0.5, 0.349], [3.601, 9.598, 3.431], [14.74, 13.171, 6.066], [14.034, 2.07, 1.358], [13.963, 11.458, 13.923], [6.448, 12.596, 10.681], [14.43, 10.663, 2.993], [9.456, 5.952, 2.725], [12.819, 7.768, 12.033], [1.05, 14.523, 2.905], [3.873, 10.282, 12.625], [11.781, 7.726, 7.914], [3.759, 6.649, 15.047], [8.126, 6.918, 6.605], [1.546, 11.134, 6.144], [7.8, 8.491, 4.216], [0.772, 1.984, 12.575], [5.63, 1.074, 1.672], [2.619, 13.434, 9.626], [7.034, 8.236, 9.982], [12.471, 14.4, 3.459], [6.086, 1.23, 4.853], [12.297, 7.937, 0.518], [6.51, 1.282, 7.738], [0.844, 4.585, 6.914], [1.06, 4.494, 13.779], [7.668, 1.507, 11.092], [4.439, 2.955, 10.079], [12.357, 10.596, 8.197], [0.617, 13.802, 11.595], [4.771, 4.314, 12.562], [2.906, 3.147, 2.348], [9.654, 1.621, 3.893], [13.421, 4.1, 10.106], [13.619, 6.014, 4.144], [5.185, 7.312, 4.129], [5.043, 13.166, 7.29], [10.456, 1.832, 9.626], [7.651, 7.301, 13.741], [1.069, 7.428, 6.808], [1.115, 3.069, 10.008], [7.337, 12.317, 3.704], [11.467, 5.012, 6.347], [4.458, 5.312, 7.825], [5.711, 10.084, 1.153], [3.309, 13.65, 14.368], [7.093, 4.625, 5.418], [2.025, 6.648, 10.999], [11.801, 4.472, 13.59], [15.055, 10.126, 10.143], [6.74, 4.092, 1.688], [13.366, 14.068, 10.154]]}}, "structure_relaxed_by_dft": {"cubic_cell_side_angstrom": 15.176, "positions_angstrom": {"Ge": [[1.915, 11.152, 8.613], [13.543, 3.791, 7.404], [11.374, 13.772, 1.27], [2.933, 9.623, 15.042], [9.895, 2.454, 0.098], [13.001, 10.458, 0.965], [11.659, 7.458, 3.039], [1.637, 9.169, 11.76], [8.42, 14.186, 10.698], [2.904, 7.197, 8.607], [7.985, 10.585, 10.078]], "Sb": [[15.029, 0.045, 8.197], [5.978, 7.139, 1.264], [14.768, 4.857, 15.144], [6.258, 10.951, 6.027], [1.002, 2.098, 4.098], [8.881, 2.965, 7.403], [3.988, 14.35, 5.053], [14.134, 6.841, 9.716], [13.36, 9.109, 6.057], [5.239, 7.34, 12.376]], "Te": [[4.033, 9.605, 8.673], [9.646, 4.47, 11.332], [1.735, 11.584, 1.62], [11.07, 13.125, 5.45], [8.591, 14.541, 5.298], [9.906, 13.486, 12.723], [0.458, 6.897, 2.156], [2.411, 5.722, 3.826], [10.041, 10.507, 11.737], [10.14, 14.42, 8.73], [2.403, 0.997, 6.5], [9.084, 0.173, 1.445], [11.607, 1.803, 13.457], [8.728, 10.796, 7.544], [11.21, 9.712, 4.294], [11.194, 3.847, 2.018], [10.545, 11.329, 0.989], [7.68, 3.613, 14.421], [7.881, 4.935, 9.189], [13.203, 1.416, 6.444], [7.531, 10.263, 14.295], [4.685, 0.826, 11.745], [13.305, 14.112, 14.731], [5.142, 13.614, 1.474], [7.661, 13.431, 14.494], [0.43, 8.613, 13.996], [10.082, 7.64, 11.061], [1.65, 0.695, 0.302], [3.521, 9.579, 3.581], [14.405, 13.063, 6.438], [14.42, 2.511, 1.421], [14.123, 11.429, 14.015], [6.392, 12.537, 10.697], [14.69, 10.625, 3.003], [9.46, 6.053, 2.631], [12.741, 7.565, 12.119], [0.961, 14.73, 2.79], [3.725, 10.482, 12.602], [11.792, 7.757, 7.987], [3.449, 6.915, 15.167], [8.192, 7.059, 6.593], [1.541, 11.609, 6.068], [7.778, 8.556, 4.213], [1.153, 1.756, 12.484], [5.487, 1.134, 1.76], [2.483, 13.52, 9.656], [7.013, 8.135, 10.07], [12.713, 14.128, 3.449], [5.988, 1.252, 4.882], [12.461, 7.925, 0.583], [6.599, 1.285, 7.762], [0.891, 4.464, 6.847], [2.014, 4.103, 13.875], [7.454, 1.363, 11.311], [4.301, 2.925, 9.809], [12.375, 10.664, 8.226], [0.473, 13.795, 11.607], [5.254, 4.465, 12.128], [3.282, 3.296, 2.81], [9.961, 1.763, 3.697], [13.398, 3.981, 10.012], [13.643, 6.066, 4.137], [5.103, 7.328, 4.186], [5.138, 13.269, 7.404], [10.402, 1.936, 9.899], [7.633, 7.331, 13.973], [0.86, 7.261, 6.884], [1.341, 3.087, 9.964], [7.448, 12.436, 3.84], [11.575, 5.07, 6.33], [4.541, 5.448, 7.659], [5.5, 10.227, 1.177], [3.296, 13.75, 14.529], [7.168, 4.686, 5.561], [2.031, 6.644, 11.07], [12.276, 4.542, 13.242], [15.066, 10.129, 9.984], [6.825, 4.311, 1.794], [13.15, 14.17, 10.265]]}}, "run_times": ["melt and quench on a learned NEP in LAMMPS, and an anneal on PET-MAD-S 1.6, 6 runs (100 atoms): 1,006 to 1,408 s each on 4 vCPUs (AMD EPYC).", "r²SCAN+rVV10 relaxation in VASP, 6 runs (100 atoms): 868 to 1,524 s each on 16 vCPUs (AMD EPYC, Intel Xeon).", "a step, with no result, 4 runs: 128 to 16,568 s each on 16 vCPUs (AMD EPYC, Intel Xeon).", "r²SCAN+rVV10 elastic constants in VASP, 6 runs (100 atoms): 943 to 2,086 s each on 16 vCPUs (AMD EPYC, Intel Xeon).", "HSE06 levels in VASP, 4 runs (100 atoms): 236 to 271 s each on 16 vCPUs (AMD EPYC, Intel Xeon).", "r²SCAN optical spectrum in VASP, 4 runs (100 atoms): 619 to 1,016 s each on 16 vCPUs (AMD EPYC)."]}